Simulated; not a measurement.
{"formula": "La3Au8In3", "space_group": "Immm", "property": "electric field gradients and quadrupole couplings", "method": {"name": "r²SCAN", "program": "dft", "known_error": "These runs use's own PAW data, which differ from the ground state's."}, "notes": ["The gradients are for atoms at rest. Vzz is the tensor's principal value of largest size. A coupling is the size of eQVzz/h, for the isotope's tabulated quadrupole moment Q (Stone, IAEA, INDC(NDS)-0833, 2021). A site's number counts its element's sites in the structure's order.", "Spin–orbit coupling is left out, which can move the gradients at and beside Au and In. In our tests it moved some heavy elements' by next to nothing, and Bi's in Bi₂Se₃ by over half."], "caution": "Some of these results are doubtful; see the notes after them.", "structure": {"cell": {"a": 4.617, "b": 9.983, "c": 13.918}, "sites": [["La", "2a", 0, 0, 0], ["La", "4i", 0, 0, 0.2926], ["Au", "8l", 0, 0.2908, 0.1367], ["Au", "8l", 0, 0.364, 0.3378], ["In", "2d", 0.5, 0, 0.5], ["In", "4h", 0, 0.2068, 0.5]], "relaxed_in": "r²SCAN", "starting_structure": "a calculated one from the Alexandria database"}, "values": {"sites": {"La1": {"Vzz_1e21_V_per_m2": 1.29, "asymmetry": 0.4, "isotope": "139La", "quadrupole_coupling_size_MHz": 6.4, "highest_NQR_line_MHz": 1.35}, "La2": {"Vzz_1e21_V_per_m2": -7.91, "asymmetry": 0.85, "isotope": "139La", "quadrupole_coupling_size_MHz": 39.4, "highest_NQR_line_MHz": 7.79}, "Au1": {"Vzz_1e21_V_per_m2": 12.1, "asymmetry": 0.61, "Vzz_axis": "at 77° to its shortest bond (to Au)", "isotope": "197Au", "quadrupole_coupling_size_MHz": 161, "highest_NQR_line_MHz": 85.2}, "Au2": {"Vzz_1e21_V_per_m2": -18.8, "asymmetry": 0.32, "Vzz_axis": "at 14° to its shortest bond (to Au)", "isotope": "197Au", "quadrupole_coupling_size_MHz": 249, "highest_NQR_line_MHz": 127}, "In1": {"Vzz_1e21_V_per_m2": -10.6, "asymmetry": 0.07, "isotope": "115In", "quadrupole_coupling_size_MHz": 197, "highest_NQR_line_MHz": 32.9}, "In2": {"Vzz_1e21_V_per_m2": -9.39, "asymmetry": 0.22, "isotope": "115In", "quadrupole_coupling_size_MHz": 175, "highest_NQR_line_MHz": 29.1}}}, "ground_state": {"method": "r²SCAN", "program": "dft", "energy_above_hull_meV_per_atom": 54, "magnetic_order": "none"}, "notes_on_the_results": {"notes": ["By Löwdin's projections in the DFT code, Au1's d orbitals hold 9.67 electrons, and dxy + dx²−y² − (dxz + dyz)/2 − dz² is −0.01, with z along the axis of Vzz; Au2's d orbitals hold 9.65 electrons, and dxy + dx²−y² − (dxz + dyz)/2 − dz² is 0.00, with z along the axis of Vzz. These counts move charge from anions to cations, so they compare only between sites with like neighbours, and to about 0.03 electron. A positive imbalance makes Vzz more positive, but uneven p orbitals, which aren't counted, often outweigh it.", "The gradient at Au1 and Au2 is less sure than the known error says. Those of linear gold(I) were 11 to 38% too small, and those of square-planar gold(III) up to 1.9 mm/s off, most of all where the measured one is near zero.", "At La1, La2, In1 and In2, a coarser mesh of k-points may change the gradient by up to a quarter, or by 0.04 × 10²¹ V/m² where it is small.", "Where the asymmetry is near 1, Vzz's sign and axis say little."]}, "run_times": {"this_property": ["r²SCAN single point with electric field gradients (14 atoms, 675 k-points): 2.8 min on 4 vCPUs (Intel Xeon).", "r²SCAN single point with electric field gradients on a coarser k-mesh as a check (14 atoms, 288 k-points): 98 s on 4 vCPUs (Intel Xeon).", "r²SCAN single point (14 atoms, 288 k-points): 32 s on 16 vCPUs (Intel Xeon).", "Together these used 26 vCPU-minutes."]}}